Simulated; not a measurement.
{"formula": "C6H11I3N2", "space_group": "P-1", "property": "orbital make-up of the electronic states", "method": {"name": "r²SCAN+rVV10, with Löwdin's projections of the states", "program": "our DFT code", "known_error": "In our tests on 61 crystals, our DFT code and VASP agreed within 0.05 eV on a centre and 1 point on a share nine times in ten, but another choice of orbitals often changes a share by 10 to 60% of itself, and typically moves a centre by 0.1 eV, or by 0.3 for an early metal's d and 0.7 for a metal's p."}, "notes": ["Our DFT code projects the states on free atoms' orbitals, made orthogonal by Löwdin's method, and our own script averages over energy, so counts and shares are approximate.", "A shell's centre is the mean energy of the middle 80% of its filled states, over all its element's atoms, and its marks are the means around their 10% and 90% points. Its count includes its share of the bonds, so a formally empty shell has one too.", "Energies are from the valence-band top, and states are counted down to −12 eV. A shell may have gaps between its marks, so its centre is a mean and needn't be a level. Weight in a distant band can pull a mark far out, and the centre too.", "The shares of the highest filled and the lowest empty state are means over any states that are degenerate with them. Those within 0.3 eV can differ, since a flatter band nearby can outweigh that state.", "The rest of the states lies in shells that aren't named, such as most elements' outer s, or in no orbital, as between the atoms.", "These states are calculated without spin–orbit coupling, which would split I 5p.", "The remaining notes are on the crystal's structure and ground state.", "With spin–orbit coupling a gap in r²SCAN+rVV10 is usually too narrow, so it needn't be nearer the real one than the gap without."], "caution": "Some of these results are doubtful; see the notes after them.", "values": {"filled_shells": {"C 2p": {"electrons_per_atom": 2.9, "centre_eV": -5.63, "lower_mark_eV": -9.3, "upper_mark_eV": -2.1}, "H 1s": {"electrons_per_atom": 0.7, "centre_eV": -6.01, "lower_mark_eV": -10.1, "upper_mark_eV": -3.5}, "N 2p": {"electrons_per_atom": 2.9, "centre_eV": -6.33, "lower_mark_eV": -10.5, "upper_mark_eV": -2.4}, "I 5p": {"electrons_per_atom": 5.2, "centre_eV": -1.23, "lower_mark_eV": -3.3, "upper_mark_eV": -0.2}}, "shares_within_0.3_eV_of_the_valence_band_top_percent": {"I 5p": 97, "C 2p": 1, "the rest": 2}, "shares_within_0.3_eV_of_the_conduction_band_bottom_percent": {"I 5p": 93, "C 2p": 1, "H 1s": 1, "the rest": 6}, "shares_of_the_highest_filled_state_percent": {"I 5p": 98, "the rest": 1}, "shares_of_the_lowest_empty_state_percent": {"I 5p": 92, "H 1s": 1, "C 2p": 1, "the rest": 7}}, "structure": {"cell": {"a": 7.649, "b": 9.564, "c": 9.685, "alpha": 117.01, "beta": 92.5, "gamma": 107.04}, "sites": [["C", "2i", 0.14, 0.189, 0.1635], ["C", "2i", 0.1742, 0.8412, 0.2093], ["C", "2i", 0.177, 0.6204, 0.2774], ["C", "2i", 0.2125, 0.3735, 0.284], ["C", "2i", 0.2524, 0.5836, 0.0496], ["C", "2i", 0.2604, 0.4527, 0.0681], ["H", "2i", 0.0002, 0.1515, 0.0974], ["H", "2i", 0.0268, 0.8163, 0.1716], ["H", "2i", 0.1367, 0.6734, 0.39], ["H", "2i", 0.1311, 0.1194, 0.2278], ["H", "2i", 0.1255, 0.4021, 0.3719], ["H", "2i", 0.2204, 0.9326, 0.3349], ["H", "2i", 0.2332, 0.1554, 0.0817], ["H", "2i", 0.2583, 0.8894, 0.1421], ["H", "2i", 0.2796, 0.6128, 0.9558], ["H", "2i", 0.2983, 0.3468, 0.9933], ["H", "2i", 0.3558, 0.4137, 0.3458], ["N", "2i", 0.201, 0.6867, 0.1815], ["N", "2i", 0.2114, 0.4775, 0.2101], ["I", "2i", 0.2788, 0.2926, 0.6282], ["I", "2i", 0.302, 0.0243, 0.6904], ["I", "2i", 0.3262, 0.7435, 0.734]], "relaxed_in": "r²SCAN+rVV10", "starting_structure": "a measured one from the Crystallography Open Database"}, "ground_state": {"method": "r²SCAN+rVV10", "program": "our DFT code", "energy_above_hull_meV_per_atom": 172, "magnetic_order": "none"}, "notes_on_the_results": {"notes": ["What a shell has below the lowest energy that is counted, as in the 2s bands of N, O and F, is left out, so its count can be short. That limit may run through a band here, so the marks and centres of H 1s and N 2p may depend on it.", "The remaining notes are on the crystal's structure and ground state.", "In our tests on crystals of molecules, so narrow a gap in r²SCAN+rVV10 was typically 25 to 40% narrower than HSE06's, which may itself be too narrow."]}, "run_times": {"this_property": ["Our DFT code, r²SCAN+rVV10 single point with density of states (44 atoms, 48 k-points, 392-point k-mesh for the density of states): 2.0 min on 16 vCPUs (AMD EPYC)."]}}